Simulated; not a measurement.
{"formula": "GeI3Cl", "space_group": "Pmn2_1", "property": "orbital make-up of the electronic states", "method": {"name": "r²SCAN+rVV10, with Löwdin's projections of the states", "program": "our DFT code", "known_error": "In our tests on 61 crystals, our DFT code and VASP agreed within 0.05 eV on a centre and 1 point on a share nine times in ten, but another choice of orbitals often changes a share by 10 to 60% of itself, and typically moves a centre by 0.1 eV, or by 0.3 for an early metal's d and 0.7 for a metal's p."}, "notes": ["Our DFT code projects the states on free atoms' orbitals, made orthogonal by Löwdin's method, and our own script averages over energy, so counts and shares are approximate.", "A shell's centre is the mean energy of the middle 80% of its filled states, over all its element's atoms, and its marks are the means around their 10% and 90% points. Its count includes its share of the bonds, so a formally empty shell has one too.", "Energies are from the valence-band top, and states are counted down to −17 eV. A shell may have gaps between its marks, so its centre is a mean and needn't be a level. Weight in a distant band can pull a mark far out, and the centre too.", "The shares of the highest filled and the lowest empty state are means over any states that are degenerate with them. Those within 0.3 eV can differ, since a flatter band nearby can outweigh that state.", "The rest of the states lies in shells that aren't named, such as most elements' outer s, or in no orbital, as between the atoms.", "These states are calculated without spin–orbit coupling, which would split I 5p.", "The remaining notes are on the crystal's structure and ground state.", "In a crystal of molecules, the gap in r²SCAN+rVV10 was typically 35 to 45% narrower than by G₀W₀ in our tests."], "structure": {"cell": {"a": 9.742, "b": 6.896, "c": 6.298}, "sites": [["Ge", "2a", 0, 0.1248, 0], ["I", "2a", 0, 0.77, 0.0895], ["I", "4b", 0.2135, 0.2763, 0.1481], ["Cl", "2a", 0, 0.1678, 0.6622]], "relaxed_in": "r²SCAN+rVV10", "starting_structure": "a calculated one from the Open Quantum Materials Database"}, "values": {"filled_shells": {"Ge 4s": {"electrons_per_atom": 1.3, "centre_eV": -9.53, "lower_mark_eV": -14.9, "upper_mark_eV": -7.2}, "Ge 4p": {"electrons_per_atom": 2.2, "centre_eV": null, "lower_mark_eV": null, "upper_mark_eV": -2.8}, "I 5p": {"electrons_per_atom": 5.1, "centre_eV": -1.48, "lower_mark_eV": -3.9, "upper_mark_eV": -0.4}, "Cl 3p": {"electrons_per_atom": 5.3, "centre_eV": -2.82, "lower_mark_eV": -5.1, "upper_mark_eV": -1.5}}, "shares_within_0.3_eV_of_the_valence_band_top_percent": {"I 5p": 97, "Cl 3p": 1, "the rest": 1}, "shares_within_0.3_eV_of_the_conduction_band_bottom_percent": {"I 5p": 54, "Ge 4s": 31, "Cl 3p": 8, "Ge 4p": 1, "the rest": 5}, "shares_of_the_highest_filled_state_percent": {"I 5p": 99}, "shares_of_the_lowest_empty_state_percent": {"I 5p": 55, "Ge 4s": 30, "Cl 3p": 7, "Ge 4p": 1, "the rest": 6}}, "ground_state": {"method": "r²SCAN+rVV10", "program": "our DFT code", "energy_above_hull_meV_per_atom": 30, "magnetic_order": "none"}, "notes_on_the_results": {"notes": ["Part of Ge 4p lies far down, among the s bands, which pull its lower mark down to −13.1 eV, and can pull its centre too, which comes out at −5.66 eV, so neither is given as a value.", "The remaining notes are on the crystal's structure and ground state.", "The crystal's relaxation began in space group P2_1 with 10 atoms in the primitive cell, and ended within 0.03 Å of the higher symmetry of space group Pmn2_1."]}, "run_times": {"this_property": ["Our DFT code, r²SCAN+rVV10 single point with density of states (10 atoms, 48 k-points, 432-point k-mesh for the density of states): 93 s on 16 vCPUs (Intel Xeon)."]}}